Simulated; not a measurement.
{"subject": "Diffusion of one W adatom on Ru(0001) with a quarter monolayer of S", "series": ["Adatoms on Ru(0001) with a quarter monolayer of S, in which the adatom changes", "W adatoms on Ru(0001), with a quarter monolayer of an adsorbate, in which the adsorbate changes"], "substrate": "The cell has Ru₆₄S₄ and one adatom, in 10.79 × 10.79 Å at 60°, and is 23.5 Å high. It was cut from the hcp crystal (a = 2.697 Å in r²SCAN+rVV10, and r²SCAN+rVV10's c/a of 1.577), with close-packed rows along x, and its lowest 32 atoms are held. The added element's arrangement is a chosen model, p(2×2) and begun in the hcp hollows, and wasn't compared with others, such as mixed, clustered or misfitted ones. The clean slab was relaxed in each semilocal method, also from one random shake, which found nothing lower by over 0.02 eV. No other reconstruction was tried, whatever the real face does.", "method": {"r²SCAN+rVV10": "Plane-wave PAW in the DFT code, with a cutoff of 450 eV (the middle of a smooth one), 3 × 3 k-points centred on Γ, Gaussian smearing of 0.15 eV extrapolated to zero, and a dipole correction. Sites and saddles were run without spin, unless a test of each found a lower magnetic state. Each site and saddle is converged to 0.03 eV/Å on DFT's own forces, and each saddle's DFT curvature along its path is negative or nearly zero, unless a doubt says otherwise. Forces had an SCF tolerance of 1e-6 eV an atom, which is looser than the default. Each energy had the default, and the program's search for lower electronic states.", "PBEsol": "Converged in the same way at its own lattice constant (-0.2%), with a cutoff of 420 eV. Its points began at r²SCAN+rVV10's, and it had no search of its own for other sites or paths.", "RPBE": "Converged in the same way at its own lattice constant (+1.4%), with a cutoff of 420 eV. Its points began at r²SCAN+rVV10's, and it had no search of its own for other sites or paths.", "search": "The learned potential PET-MAD-S v1.6.0 and then PET-OMAD-S v1.0.0, corrected to this case's 23 r²SCAN+rVV10 points, proposed the structures. From 10 unlike places it found 5 sites and traced 14 paths between sites. Exchange with the surface's atoms isn't covered. Every energy here is DFT's, but which sites a saddle joins, and the stability of each point in other directions, rest on that corrected potential.", "left_out": "The energies have no zero-point or thermal part, and no spin–orbit coupling. The cell is neutral, and the surface has no defects but those named."}, "known_errors": ["No measurement on a strained, capped, alloyed or partly covered metal was compared. Against 87 measured barriers on flat faces, mostly of metals, r²SCAN+rVV10's median error is 26% (0.08 eV), more often too high than too low, which misses our mark of 20%. Between cases that share an adatom or a substrate and differ by over 0.1 eV, it has the right order in 169 of 186 pairs, with a mean error of 47% of the mean difference. The measurements have errors too, and those of different laboratories sometimes differ severalfold. On the 67 that all three have, the median errors are 25% in r²SCAN+rVV10, 26% in PBEsol and 19% in RPBE.", "Against 26 measured adsorption energies of metal atoms, nearly all on metals, r²SCAN+rVV10's median error is 26% (0.53 eV; always guessing the measured median gives 15%), and it binds too strongly in 21. That misses our mark of 10%.", "A harder search from other starts, begun on another potential, was made for 24 random cases of this sort. It changed none of 31 barriers by over 0.03 eV, and 2 more had a value in only one of the searches. Rearranged structures are only met by chance, and it met one over 0.1 eV below the usual search's lowest in 1 of those cases. In one its lowest site was 1.6 eV (20%) higher.", "In 15 random cases on flat metals, two more layers with a finer k-mesh and more vacuum changed barriers by a mean of 0.01 eV (2% of their mean size) and at most 0.03 eV, and adsorption energies by a mean of 0.04 eV (1% or less of their mean size) and at most 0.14 eV. In 1 case the larger cell gave no barrier. In one more the two cells' lowest sites were unlike structures, 2.8 eV apart.", "In 11 random cases on flat metals, a wider cell changed barriers by a mean of 0.01 eV (3% of their mean size) and at most 0.07 eV, and adsorption energies by a mean of 0.04 eV (1% of their mean size) and at most 0.11 eV. In one more the two cells' lowest sites were unlike structures, 1.1 eV apart."], "meanings": "An adsorption energy is from the clean slab and the free atom, and is negative where the atom binds. A barrier for hopping is the highest saddle on the lowest route that was found from the adatom's lowest site to a copy of it, less that site's energy. A structure counts as rearranged, and not as a site, if an atom of the slab has left its place, or if the adatom lies over 2 Å below where it would touch the slab from above (by covalent radii). The capping S isn't counted in that height, so a site may lie between the caps or under them. At a site the S may have moved to the next hollow, but not off the slab.", "energies_eV": {"barrier for hopping, in the easiest direction": {"r²SCAN+rVV10": 1.034, "PBEsol": 0.966, "RPBE": 0.922}, "adsorption energy": {"r²SCAN+rVV10": -6.569, "PBEsol": -7.38, "RPBE": -5.979}}, "agreement_between_methods": ["The barrier for hopping spans 0.112 eV among these 3 methods, or 11% of their mean size.", "The adsorption energy spans 1.401 eV among these 3 methods, or 21% of their mean size.", "They agree on the sign of each energy that more than one of them gives."], "rates_per_second": {"about": "At 25, 100, 250 and 400 °C, for crossing one copy of that saddle from the site that its barrier counts from, by transition-state theory with no tunnelling or recrossing. The prefactors haven't been checked against measurements, and an error of 0.1 eV in a barrier changes a rate 49-fold at 25 °C and 5.6-fold at 400 °C.", "hopping, in the easiest direction": {"prefactor": "6.2e12, 7.8e12, 1.1e13, 1.4e13 (assumed to be kT/h, so these rates may be tenfold off or more)", "r²SCAN+rVV10": "2.1e-5, 8.4e-2, 1.2e3, 2.5e5", "PBEsol": "2.9e-4, 7.0e-1, 5.4e3, 8.2e5", "RPBE": "1.6e-3, 2.7e0, 1.4e4, 1.8e6", "fastest_over_slowest": "78, 33, 12, 6.9"}}, "routes_in_r²SCAN+rVV10": {"barrier for hopping, in the easiest direction": "Routes of this height span the whole plane. On the corrected potential one of them has 7 moves, of 1.4, 2.5, 1.4, 0.1, 1.2, 1.2 and 0.1 Å, and advances by (2.7, -4.7) Å. A move of under 0.3 Å is the surface's own rearrangement, such as a dimer's flip."}, "sites_and_saddles_in_r²SCAN+rVV10": {"lowest site": {"place": "0.3 Å from an hcp hollow (above an atom of the second layer)", "nearest_neighbours_A": "1 Ru at 2.28, 2 S at 2.46, 2 Ru at 2.50", "height_over_the_clean_slab's_outermost_atom_A": 0.11, "most_displaced_atom_of_the_slab": "S, by 0.37 Å", "adatom's_Bader_charge_e": 0.97, "adatom's_Hirshfeld_moment_muB": 0.0, "change_in_the_work_function_eV": -0.56, "atoms_around_the_adatom_A": "W 0.00 0.00 0.00; Ru 0.00 1.37 -1.81; S 2.45 -0.17 0.14; S -2.45 -0.17 0.13; Ru -1.38 -1.15 -1.74; Ru 1.38 -1.15 -1.74; Ru -2.69 1.30 -1.74; Ru 2.69 1.30 -1.74; Ru 0.00 -3.40 -1.76; Ru 0.00 -0.31 -3.90"}, "saddle of the hop": {"energy_over_the_lowest_site_eV": 1.034, "nearest_neighbours_A": "1 Ru at 2.24, 1 S at 2.33, 2 Ru at 2.48", "height_over_the_clean_slab's_outermost_atom_A": 0.14, "most_displaced_atom_of_the_slab": "S, by 1.96 Å, with its neighbours 1 Ru at 2.29, 1 W at 2.33, 2 Ru at 2.52 Å", "adatom's_Bader_charge_e": 0.71, "adatom's_Hirshfeld_moment_muB": 0.0, "change_in_the_work_function_eV": -0.62, "adatom's_rough_share_of_the_motion_along_the_path": 0.47, "atoms_around_the_adatom_A": "W 0.00 0.00 0.00; Ru 0.00 1.33 -1.80; S 0.00 -2.33 0.10; Ru -1.41 -1.19 -1.65; Ru 1.41 -1.19 -1.65; Ru -2.67 1.17 -1.84; Ru 2.67 1.17 -1.84; Ru 0.00 -0.38 -3.91; Ru 0.00 -3.51 -1.86; Ru -1.32 3.51 -1.81; Ru 1.32 3.51 -1.81"}}, "clean_surface": {"work_function_eV": {"r²SCAN+rVV10": 5.25, "PBEsol": 5.17, "RPBE": 5.04}, "top_layer's_d_band_centre_from_the_Fermi_level_eV": {"r²SCAN+rVV10": {"Ru": -1.73}}}, "free_atom": {"moment_muB": {"r²SCAN+rVV10": 6.0, "PBEsol": 6.0, "RPBE": 6.0}, "note": "Each is that method's lowest state, while the real atom has 4 unpaired electrons (by ASE's table)."}, "run_times": ["r²SCAN+rVV10 relaxation of a bulk metal in the DFT code (2 atoms): 12 s on 8 vCPUs (AMD EPYC).", "r²SCAN+rVV10 relaxation of a clean slab (68 atoms): 575 s on 16 vCPUs (AMD EPYC).", "search for sites and paths on the learned potential PET-MAD-S v1.6.0 (69 atoms): 619 s on 8 vCPUs (Intel Xeon).", "r²SCAN+rVV10 single points that steer the search in the DFT code, 8 runs (69 atoms): 47 to 597 s each on 16 vCPUs (AMD EPYC, AMD EPYC 9755, Intel Xeon).", "search for sites and paths on the learned potential PET-OMAD-S v1.0.0, corrected to the DFT points so far, 3 runs (69 atoms): 220 to 405 s each on 8 vCPUs (AMD EPYC).", "r²SCAN+rVV10 points that settle a minimum, and its search for lower states, in the DFT code (69 atoms): 1,104 s on 16 vCPUs (AMD EPYC).", "r²SCAN+rVV10 points that settle a saddle, and its search for lower states, in the DFT code, 2 runs (69 atoms): 1,337 to 2,012 s each on 16 vCPUs (Intel Xeon, Intel Xeon 6975P-C).", "r²SCAN+rVV10 single point of a clean slab, with the search for lower states, in the DFT code (68 atoms): 785 s on 16 vCPUs (AMD EPYC).", "r²SCAN+rVV10 states of a free atom in the DFT code (1 atoms): 31 s on 8 vCPUs (AMD EPYC).", "PBEsol relaxation of a bulk metal in the DFT code (2 atoms): 8 s on 8 vCPUs (AMD EPYC).", "PBEsol relaxation of a clean slab, 2 runs (68 atoms): 22 to 243 s each on 16 vCPUs (AMD EPYC).", "PBEsol single point of a clean slab, with the search for lower states, in the DFT code (68 atoms): 288 s on 16 vCPUs (AMD EPYC).", "PBEsol states of a free atom in the DFT code (1 atoms): 13 s on 8 vCPUs (AMD EPYC).", "PBEsol points that settle a minimum, and its search for lower states, in the DFT code (69 atoms): 454 s on 16 vCPUs (AMD EPYC 9755).", "PBEsol points that settle a saddle, and its search for lower states, in the DFT code, 2 runs (69 atoms): 256 to 870 s each on 16 vCPUs (AMD EPYC, Intel Xeon).", "RPBE relaxation of a bulk metal in the DFT code (2 atoms): 8 s on 8 vCPUs (AMD EPYC).", "RPBE relaxation of a clean slab, 2 runs (68 atoms): 22 to 321 s each on 16 vCPUs (AMD EPYC).", "RPBE single point of a clean slab, with the search for lower states, in the DFT code (68 atoms): 283 s on 16 vCPUs (AMD EPYC).", "RPBE states of a free atom in the DFT code (1 atoms): 13 s on 8 vCPUs (AMD EPYC).", "RPBE points that settle a minimum, and its search for lower states, in the DFT code (69 atoms): 337 s on 16 vCPUs (AMD EPYC).", "RPBE points that settle a saddle, and its search for lower states, in the DFT code, 2 runs (69 atoms): 266 to 307 s each on 16 vCPUs (AMD EPYC)."]}